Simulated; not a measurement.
{"formula": "YOF", "space_group": "P2_1/c", "property": "point defect", "of": {"defect": "Tm on Y's site"}, "method": {"name": "r²SCAN supercell at one k-point, searched from several starting structures in PBEsol, corrected for its size, and set against HSE06's band edges, with the 4f electrons of Tm held in the core, as many as Tm³⁺ has", "program": "VASP 6.6.1, with our DFT code for the band edges and the permittivity, and pydefect 0.10.1 for the correction", "known_error": "This sort of defect wasn't checked systematically, but donors' levels deeper than 0.1 eV were 0.4 eV from measured ones on average, and anion vacancies' 0.6 eV; any level at which the 4f shell of Tm gains or loses an electron is missing, and so is any charge that needs one; formation energies were 0.5 eV off for Schottky and Frenkel pairs, nearly all in halides, and a like calculation of neutral oxygen vacancies was 0.8 eV off."}, "notes": ["Charges from +2 to −2 were calculated, in a supercell of 72 atoms whose images lie 10.2 Å apart. There, at one mean-value k-point, away from Γ, VASP relaxed 16 defect structures with PBEsol, and then, with r²SCAN, the best at each charge that the defect held. A relaxation stops, often at its first step in the second functional, once it is predicted to gain under 4 meV more in the first or 8 meV in the second, and that gain is counted. One that runs out of steps may have up to 50 meV left. The size correction (after Kumagai and Oba) uses a static permittivity of 7.5 to 11.3 by axis.", "The 4f electrons of Tm are held in the core, so any band edge, level or trapping that they would bring is left out.", "F₂ and O₂ are taken as no richer than at 1000 K and 1 bar, and all else is at 0 K.", "An electron that might trap itself beside it wasn't sought. Only the nearest neighbours are listed, so longer bonds may be left out. HSE06 often makes so wide a gap too narrow, by a few tenths of an eV or, in the widest, by over 2 eV, so levels may lie further from one edge or both than is given, and one just inside the true gap may be missed. The edges' error also passes into the formation energies of charged states, and of those with a shallow or localised carrier.", "The remaining notes are on the crystal's structure and ground state.", "The gap in r²SCAN is typically 20 to 30% too narrow, by our tests."], "caution": "Some of these results are doubtful; see the notes after them.", "structure": {"cell": {"a": 5.607, "b": 5.502, "c": 5.596, "beta": 99.7}, "sites": [["Y", "4e", 0.1953, 0.0245, 0.2863], ["O", "4e", 0.036, 0.7478, 0.51], ["F", "4e", 0.4468, 0.1868, 0.6422]], "relaxed_in": "r²SCAN", "starting_structure": "a calculated one from the Alexandria database"}, "values": {"host_band_gap_eV": 6.66, "stable_charges": [0], "further_charges_may_be_stable": true, "transition_levels": [], "formation_energy_with_fermi_level_at_valence_band_top_eV": {"0": 0.12}, "formation_energy_with_fermi_level_in_mid_gap_eV": 0.12, "growth_for_these_energies": {"favours_the_defect": "most", "chemical_potentials_from_elements_at_0_K_eV": {"Tm": -0.33, "Y": 0.0}, "in_equilibrium_with": ["solid TmOF from the Materials Project"]}}, "ground_state": {"method": "r²SCAN", "program": "our DFT code", "energy_above_hull_meV_per_atom": 6, "magnetic_order": "none"}, "notes_on_the_results": {"notes": ["Aligned by the mean electrostatic potential, HSE06's valence-band top lies 0.74 eV below r²SCAN's, and its conduction-band bottom 0.32 eV above r²SCAN's, whose gap is 5.60 eV with the supercell's settings. Unless it is said below, a deep level stays put while those edges move, so its depth changes by that edge's shift.", "At a charge of 0, it has 4 O at 2.20 to 2.26 Å and 3 F at 2.27 to 2.38 Å, where Y had 4 O at 2.23 to 2.28 Å and 3 F at 2.30 to 2.41 Å. At a charge of −2, it has 4 O at 2.20 to 2.25 Å and 3 F at 2.23 to 2.37 Å, where Y had 4 O at 2.23 to 2.28 Å and 3 F at 2.30 to 2.41 Å, and 3 F atoms have moved 0.6 to 0.8 Å off their sites. At a charge of +1 the defect has the localised hole. It is shared by two O, which close from 2.73 to 2.45 Å and hold 38% and 34% of its orbital.", "The following capture's numbers are only for information, and aren't settled, since the energy of one of its two charges isn't. At a charge of +1 the defect can capture an electron from the conduction-band bottom, which frees 5.80 eV. The atoms then move, by 2.8 amu^½ Å in mass-weighted distance, and give 1.30 eV to phonons, so the emission peaks at 4.50 eV. Of that relaxation, 0.39 eV is the correction for the cell's size, mostly for the ions' polarisation beyond it. The motion and its forces are only those within the cell. By the forces that set off that motion, the phonons' mean energy is 51 meV, and so the Huang–Rhys factor is 25. That makes the band 0.61 eV wide at half its height in the cold, and 0.70 eV at 300 K. The two states' parabolas cross 3.9 eV up, which is the classical barrier to capture without light. Any error in HSE06's gap passes into these energies.", "At a charge of −2, but for the move of the conduction-band bottom to HSE06's, electrons are bound hardly more deeply than in the perfect crystal, if at all, and may lie on the host. So that charge isn't counted. A hole traps itself beside it by 0.86 eV, and in the perfect crystal by 0.79 eV, so the defect hardly binds it, and the energy and levels at a charge of +1 aren't counted. Whether a charge more negative than 0 is stable isn't known, since that turns on an energy that this method can't give.", "These numbers aren't settled, and are only for information. With the Fermi level at the valence-band top, the formation energy came out at −0.74 eV at a charge of +1, 6.44 eV at −1 and 12.57 eV at −2. A localised carrier's energy is from an orbital of the distorted cell without it, and moves with its band edge from r²SCAN to HSE06. Counted from the valence-band top, the runs put the level (+1/0) at 0.86 eV and the level (0/−2) at 6.22 eV.", "The remaining notes are on the crystal's structure and ground state.", "The crystal lies 6 meV per atom above another structure of this formula, a measured one (COD 2106385) in space group R-3m."]}, "run_times": {"this_property": ["Our DFT code, r²SCAN single point (12 atoms, 60 k-points): 8 s on 4 vCPUs (AMD EPYC).", "Our DFT code, HSE06 single point with band energies (12 atoms, 36 k-points, bands at 5 k-points): 42 s on 16 vCPUs (AMD EPYC).", "Our DFT code, r²SCAN single point with band energies (12 atoms, 126 k-points, bands at 4 k-points): 10 s on 4 vCPUs (AMD EPYC).", "Our DFT code, r²SCAN DFPT Γ-point phonons, permittivity and Born charges with their ground state (12 atoms, 60 k-points, further k-points of its own for the field's response): 19 s on 16 vCPUs (AMD EPYC).", "pydefect, finite-size charge corrections, 22 runs: 2 to 3 s each on 4 vCPUs, summing to 55 s.", "Its runs, timed or not, include those on the perfect crystal, and any on an element, but not those behind its hull of competing phases."]}}